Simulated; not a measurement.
{"material": "amorphous Si₆₀Zn₄₀ oxide", "nominal_atomic_percent": {"O": 61.54, "Si": 23.08, "Zn": 15.38}, "how_its_cells_were_made": "The learned potential PET-MAD-S 1.6 cooled 6 melts of about 100 atoms (starting temperature 3700 to 4300 K) at 81 to 94 K/ps, with its pressure corrected to DFT's, to 45% of their starting temperature, and then to 300 K in a few ps. VASP, in r²SCAN+rVV10 without spin, then relaxed each glass's atoms and volume at 0 K. Springs kept the hot anions from pairing. So fast a quench leaves more disorder than a real glass has, and the composition may really crystallise or unmix.", "cell": "Number 2 of 6. One cell's values scatter about the glass's.", "atoms_in_the_cell": {"O": 62, "Si": 23, "Zn": 16}, "structure": {"method": "A learned potential's quench, last relaxed in r²SCAN+rVV10 by our DFT code.", "cubic_cell_side_angstrom": 11.201, "positions_angstrom": {"O": [[5.51, 4.63, 9.27], [0.02, 0.16, 7.3], [7.29, 11.13, 9.75], [6.92, 2.19, 0.18], [2.11, 1.09, 8.83], [6.64, 10.09, 4.61], [5.36, 7.23, 8.71], [0.58, 10.39, 9.71], [4.62, 9.91, 8.62], [1.08, 2.15, 4.4], [2.46, 2.55, 0.79], [5.29, 3.22, 2.01], [0.77, 5.34, 8.37], [9.49, 10.79, 10.98], [3.09, 5.77, 1.72], [0.0, 2.73, 2.13], [7.03, 4.66, 0.67], [3.82, 8.15, 1.18], [3.37, 3.56, 3.91], [10.69, 0.35, 3.24], [3.48, 6.13, 10.35], [8.16, 6.97, 0.98], [1.0, 4.72, 3.84], [6.78, 0.44, 2.39], [3.21, 10.75, 0.62], [0.44, 7.91, 2.47], [8.9, 6.25, 9.65], [4.65, 1.67, 9.52], [6.1, 6.34, 2.57], [4.66, 2.5, 6.51], [6.34, 0.42, 6.72], [5.65, 9.8, 0.24], [8.58, 4.92, 4.56], [2.09, 9.8, 7.75], [1.76, 3.9, 6.16], [7.13, 5.3, 6.96], [2.95, 4.17, 8.42], [7.94, 3.15, 2.54], [3.8, 11.18, 6.47], [4.99, 6.14, 5.85], [8.71, 7.09, 6.05], [7.98, 8.67, 10.21], [1.57, 7.45, 0.12], [0.35, 1.25, 0.05], [10.31, 7.93, 11.19], [0.4, 9.89, 1.02], [9.68, 2.63, 4.33], [4.74, 9.97, 2.74], [9.74, 4.73, 6.8], [3.09, 7.13, 4.3], [0.51, 3.98, 11.04], [6.84, 3.08, 4.91], [9.41, 8.67, 4.04], [5.07, 0.89, 4.36], [10.57, 8.96, 6.4], [3.96, 8.52, 6.38], [5.8, 6.72, 11.11], [2.53, 6.35, 6.78], [11.1, 6.78, 5.09], [6.94, 9.04, 7.04], [9.37, 9.97, 8.47], [8.75, 10.87, 6.13]], "Si": [[0.39, 8.24, 0.91], [3.64, 7.02, 5.83], [8.23, 3.36, 4.1], [8.87, 7.36, 10.78], [8.56, 10.16, 9.81], [5.08, 6.07, 9.78], [1.98, 4.96, 7.38], [3.01, 6.89, 0.55], [10.93, 1.87, 3.5], [6.8, 3.25, 1.4], [1.22, 11.02, 8.37], [4.31, 9.75, 1.16], [4.97, 0.98, 6.0], [7.23, 10.28, 6.11], [9.99, 10.32, 7.03], [3.65, 9.78, 7.34], [11.11, 10.93, 11.07], [6.76, 6.19, 1.14], [1.88, 3.55, 4.54], [5.87, 10.9, 3.44], [0.8, 2.68, 0.72], [8.48, 5.49, 6.12], [9.95, 7.9, 5.31]], "Zn": [[10.13, 5.51, 8.55], [10.59, 9.73, 3.13], [5.67, 4.25, 6.32], [1.83, 4.7, 9.98], [4.41, 6.79, 3.01], [10.76, 4.85, 5.12], [5.87, 3.04, 10.05], [6.36, 7.22, 7.0], [6.77, 0.24, 0.51], [5.19, 2.84, 3.87], [5.72, 0.27, 8.74], [3.4, 3.84, 1.87], [5.84, 8.78, 9.79], [3.4, 2.34, 8.1], [1.26, 6.69, 3.68], [3.11, 1.04, 10.7]]}}, "density": {"method": "The volume that VASP's r²SCAN+rVV10 gave after the learned potential's quench.", "known_error": "It was 4% from the measured density (root mean square) in 45 oxide glasses and dense films.", "g_per_cm3": 3.17}, "thermal_conductivity": {"method": "Calculated by the harmonic theory of Allen and Feldman, in r²SCAN+rVV10 without spin, by our plane-wave PAW DFT code. That relaxed the cell's atoms again at its volume, to 0.003 eV/Å, and found its force constants by perturbation theory, at 500 eV and Γ. They were interpolated to 4×4×4 wavevectors, with the long-ranged forces of the Born charges. A mode's diffusivity sums its couplings to the others by the heat flux, and we gave that sum's delta function a Gaussian's standard deviation of 1.3 meV, which is four spacings of the lower half of the modes. The modes have Bose–Einstein statistics, and the structure is frozen at every temperature. Anharmonicity, the long free paths of sound waves, any electrons' heat and a film's interfaces are left out.", "known_error": "It usually reads low, and it failed its check on films. For about 55 bulk oxide glasses at room temperature, it gave a median 0.8 of the measured value, and 0.65 to 1.1 for eight in ten. About a quarter of those were measured as diffusivities, which we multiplied by our own heat capacities. For 19 oxide and nitride films the median was 0.8 too, but that range was 0.5 to 1.6, and it predicted the changes between one laboratory's films no better than assuming none. In–Zn and In–Ga–Zn oxides read 0.45 to 0.75, and no oxide of Hf or Zr could be checked. Other temperatures are nearly unchecked, and the cold values can be much lower still, as Si₃N₄'s was at 100 K.", "at_300_k_w_per_m_k": 0.667, "along_x_y_and_z_at_300_k_w_per_m_k": [0.705, 0.611, 0.684], "by_temperature_w_per_m_k": {"100 K": 0.38, "150 K": 0.491, "200 K": 0.568, "250 K": 0.624, "300 K": 0.667, "400 K": 0.727, "500 K": 0.765, "600 K": 0.79}}, "dielectric_response": {"method": "Perturbation theory in r²SCAN+rVV10 by our DFT code, on a shifted 2×2×2 mesh, with the ions' part from the harmonic modes at Γ. One soft mode can dominate that part in a cell.", "known_error": "These weren't themselves checked against measurements. In 356 oxide cells both constants were a median 2% above those of a method in VASP, whose static constant erred by about 25% against measured oxides. That one was 1.6 to 1.8 times too high for five of nine films with much La or Zr, and only 0.4 to 0.6 of the four highest measured constants, those of Nb₂O₅, SrTa₂O₆, LaLuO₃ and a bismuth borate.", "electronic_dielectric_constant": 2.56, "static_dielectric_constant": 6.72, "mean_born_charges_e": {"O": -1.7, "Si": 3.19, "Zn": 2.01}}, "run_times": ["r²SCAN+rVV10 relaxation, perturbation theory with a field and Allen–Feldman sums in our DFT code (101 atoms): 352 s on 16 vCPUs (AMD EPYC)."]}